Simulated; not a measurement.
{"formula": "K2Pu2VS6", "space_group": "C2/m", "property": "band gap", "method": {"name": "HSE06, without phonons or spin–orbit coupling", "program": "dft", "known_error": "We have no test on such magnets, and in our tests on four magnetic dioxides of actinides HSE06 missed the measured gap by 0.3 eV on average."}, "notes": ["The least direct gap is taken within one spin.", "HSE06's band edges were sought on its k-mesh, at points where the ground state's bands lie at or near their edges, and where its own levels pointed to a narrower gap. So a place that symmetry doesn't fix is usually taken from those bands, and is only rough.", "HSE06 can open a false gap in a magnetic chalcogenide, pnictide or intermetallic compound of V, Cr, Fe, Co or Ni that is really a metal, or make a real gap far too wide: in one of our tests three times the measured one.", "HSE06 with spin–orbit coupling isn't set up here for magnets.", "Spin–orbit coupling, which is left out, splits a partly filled f shell, and may change this gap markedly.", "Coordinates of k are in the reciprocal axes of the conventional cell.", "The remaining notes are on the crystal's structure and ground state.", "A partly filled 5f shell has several states in r²SCAN, and a calculation can end in one that is up to 0.1 eV per atom above the lowest, with another gap and another ranking of the magnetic orders.", "r²SCAN puts the filled 5f levels of plutonium too high and the empty ones too low, which can close a gap, and then makes its magnetic order unreliable.", "The ground state's two gaps alone don't show whether spin–orbit coupling has inverted the bands.", "Without a U, r²SCAN+rVV10 can turn an insulating sulfide or selenide with moments into a metal, as r²SCAN did GaV₄S₈ in our tests, though most such metals had no gap in HSE06 either.", "r²SCAN+rVV10 can give a metal moments that are too large, or that the real one lacks, and can choose the wrong order."], "caution": "The crystal's structure or ground state is in some doubt; see the notes after the results.", "values": {"band_gap_eV": 0.43, "gap_type": "indirect", "valence_top_at": "near k = (0.27, 1, 0.17)", "conduction_bottom_at": "near k = (0, 0.67, 0)", "least_direct_gap_eV": 0.54, "least_direct_gap_at": "near k = (0.17, 0.78, 0.26)", "band_gap_with_spin_orbit_eV": null}, "structure": {"cell": {"a": 6.81, "b": 11.36, "c": 7.713, "beta": 106.54}, "sites": [["K", "4g", 0, 0.1716, 0], ["Pu", "4h", 0, 0.3336, 0.5], ["V", "2c", 0, 0, 0.5], ["S", "4i", 0.2395, 0, 0.306], ["S", "8j", 0.2232, 0.1569, 0.693]], "relaxed_in": "r²SCAN+rVV10", "starting_structure": "a calculated one from the Alexandria database"}, "ground_state": {"method": "r²SCAN+rVV10", "program": "dft", "energy_above_hull_meV_per_atom": 58, "band_gap_eV": 0.0, "band_gap_with_spin_orbit_eV": 0.09, "magnetic_order": "ferromagnetic", "kind_of_order_is_decided_in_this_method": false}, "notes_on_the_results": {"notes": ["Both edges belong to the majority spin.", "The remaining notes are on the crystal's structure and ground state.", "The ground state's moments on plutonium are the spins alone, without the orbital moments that spin–orbit coupling brings. The real moments on plutonium, and their order, may be quite different, or they may vanish.", "The magnetic order is undecided, since the lowest states are too close to rank with confidence."]}, "run_times": {"this_property": ["HSE06 single point with band energies, 3 runs (11 atoms, 63 k-points, spin-polarised): from 37 min (bands at 10 k-points) to 51 min (bands at 6 k-points) on 16 vCPUs (Intel Xeon), summing to 2.1 h.", "HSE06 single point with band energies (11 atoms, 63 k-points, bands at 6 k-points, spin-polarised): 20 min on 32 vCPUs (Intel Xeon).", "PBEsol+U single point, 6 runs (11 atoms, 12 k-points, spin-polarised): 4 to 18 s each on 4 vCPUs (AMD EPYC), summing to 52 s.", "PBEsol+U search for the lowest filling of the orbitals (11 atoms, 12 k-points, spin-polarised, light settings): 79 s on 4 vCPUs (AMD EPYC).", "Together these used 45 vCPU-hours."]}}